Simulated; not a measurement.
{"step": "SiH2I* → SiHI* + H*", "face": "HfSi(210)", "about": "Part of a network of reactions for the thermal atomic layer deposition of HfSi on itself. The slab was cut from the crystal at rev-vdW-DF2's lattice (a = 6.878, b = 3.778, c = 5.234 Å), and is 6.0 Å thick, with its lowest 42% of atoms held and Si outermost. In rev-vdW-DF2 it had the lowest surface energy of 39 endings of 9 low-index faces that aren't polar, each in its smallest cell, at chemical potentials midway between those of the film's equilibria with its two neighbouring solids. In rev-vdW-DF2's tests of this slab with Cl, CO and an adatom, a finer k-mesh than the energies' moved an energy of adsorption by up to 0.004 eV (0.2%), a wider cell (where the site was the same) by 0.009 eV (0.5%), and more held layers by 0.07 eV (4.1%), where the percentages are of those energies' mean size.", "method": "Plane-wave PAW DFT in our DFT code. rev-vdW-DF2 made the structures and vibrations, from starts that learned potentials proposed, and r²SCAN+rVV10, optB88-vdW and RPBE are single points on those structures. optB88-vdW is close kin to rev-vdW-DF2, so their agreement shows little, and RPBE has no dispersion, so it binds large fragments too weakly. A star marks what is adsorbed. Each fragment is alone in its cell on a clean face, where a film that grows is crowded and rough. Energies are electronic, with no zero-point energy unless they say so. The slab is Hf24Si24, with its lowest 20 atoms held, in a cell of 1.07 nm² by 22.5 Å, with a dipole correction. Its k-mesh is 2×2 shifted for structures and 3×3 for energies, which are extrapolated from a Gaussian smearing of 0.2 eV. Each energy had a search for lower electronic states. rev-vdW-DF2's also tested for a magnet, and the other methods have spin only where it found one. Wavenumbers are with the slab held still, so by the reduced mass the stretch of a bond to one of its atoms is too low, by up to about half where that atom is much the lighter. Reactants and products are each at their lowest found, and apart, from runs that aren't among those timed here. Atoms count as bonded within 1.22 times the sum of their covalent radii plus 0.1 Å, and hollows of different stacking aren't told apart.", "search": "The learned potential PET-MAD began 18 scans and 40 guesses with the bonds half made, and refined the lowest, which it also tried at 24 other places. Another learned potential climbed from 32 copies of the lowest tops. A second search began from a low pose of SiH2I* that DFT had relaxed, and DFT also tried pulling that apart. DFT tried 1 of the lowest paths, and a lower one may exist. Moves between sites and conformers are taken to be faster than the step. One calculator jumped between all these structures, which is the likely cause of any warning on its trajectory's energy.", "known_errors": ["Against 15 barriers of small molecules on Ru, Rh, Ir and NiAl, derived from measurements (three are those of functionals that match molecular beams, one of them RPBE), the mean absolute error was 0.41 eV (46% of the mean size) in rev-vdW-DF2, 0.50 (55%) in r²SCAN+rVV10, 0.35 (39%) in optB88-vdW and 0.16 (18%) in RPBE. On average rev-vdW-DF2 put the 7 from the gas 0.56 eV (77%) too low, the 5 splittings on the surface 0.29 eV (31%) too low and the 3 recombinations 0.28 eV (22%) too high. In rev-vdW-DF2, 29 differences between them of over 0.2 eV (0.87 on average) were 58% off, and 86% had the right sign. So rev-vdW-DF2 missed our pass mark (0.2 eV and 25%, with differences under 50% off and 85% right in sign). RPBE met it. Trends between faces are barely tested. No measured case had a halogen, a precursor or a large ligand, or was on Mo or a silicide.", "A random 162 steps were searched again on PET-MAD alone, about three times as hard and from another seed. In rev-vdW-DF2 its top was over 0.1 eV lower (about 14% of a typical barrier) in 24, and that much higher in 11. Only 10 of the lower ones were converged saddles that lead to the products, and those were at most 0.5 eV lower.", "As a test of the program alone, VASP made r²SCAN+rVV10 single points on the same structures for 1099 steps of smaller fragments without spin. Its barriers differed from our DFT code's by a mean 0.004 eV (0.6% of their mean size), and by at most 0.03."], "outcome": "The top is a saddle that was converged on DFT's forces, with a negative curvature along its mode. DFT relaxations from its two sides gave the structures before and after it. Those could stop at 0.05 eV/Å, so either may be a shelf and no true minimum.", "top_above_the_reactants_eV": {"rev-vdW-DF2": 0.45, "r²SCAN+rVV10": 0.44, "optB88-vdW": 0.52, "RPBE": 0.45, "range": "0.08 eV, 17% of their mean size (0.08 eV without RPBE)"}, "reaction_energy_eV": {"rev-vdW-DF2": 0.04, "r²SCAN+rVV10": 0.09, "optB88-vdW": 0.13, "RPBE": 0.18, "range": "0.14 eV, 127% of their mean size (0.09 eV without RPBE)", "signs": "agree"}, "rates": {"about": "By transition-state theory, at kT/h over the highest in free energy of the top and the two sides, with no tunnelling, diffusion or count of equivalent paths. Where two fragments meet, a constant is per site, and is to be multiplied by both coverages. The adsorbate's atoms vibrate harmonically on a rigid slab, with imaginary modes and those under 50 cm⁻¹ raised to that, which understates the entropy of what is loosely bound.", "°C": [200, 300, 400], "forward": {"rev-vdW-DF2_zero_point_change_to_the_top_eV": -0.07, "rev-vdW-DF2_prefactor_over_the_top_at_300_°C_per_s": "6.1e+12", "log10_rate_constant_per_s": {"rev-vdW-DF2": [8.7, 9.5, 10.0], "r²SCAN+rVV10": [8.8, 9.5, 10.1], "optB88-vdW": [8.0, 8.9, 9.5], "RPBE": [8.8, 9.5, 10.1], "range": [0.8, 0.6, 0.6], "range_without_RPBE": [0.8, 0.6, 0.6]}}, "backward": {"rev-vdW-DF2_zero_point_change_to_the_top_eV": -0.05, "rev-vdW-DF2_prefactor_over_the_top_at_300_°C_per_s": "9.3e+12", "log10_rate_constant_per_s": {"rev-vdW-DF2": [9.1, 9.8, 10.3], "r²SCAN+rVV10": [9.6, 10.3, 10.7], "optB88-vdW": [9.2, 9.9, 10.5], "RPBE": [10.6, 11.0, 11.4], "range": [1.5, 1.2, 1.1], "range_without_RPBE": [0.5, 0.5, 0.4]}}}, "in_rev-vdW-DF2": {"apart": {"SiH2I*": "Si to 2 Hf and 1 Si; H to 1 Hf; I to 1 Hf", "H*": "H to 2 Hf", "SiHI*": "Si to 2 Hf and 1 Si; H to 1 Hf; I to 1 Hf"}, "along_the_path": {"before": {"eV_against_the_top_on_the_structures_mesh": -0.17, "parting_Si1–H2_Å": 1.59, "bonded": "Si to 2 Hf and 1 Si; H to 1 Hf; I to 1 Hf"}, "top": {"eV_against_the_top_on_the_structures_mesh": 0.0, "parting_Si1–H2_Å": 2.0, "bonded": "Si to 2 Hf and 1 Si; H to 1 Hf; I to 1 Hf"}, "after": {"eV_against_the_top_on_the_structures_mesh": -0.34, "parting_Si1–H2_Å": 2.85, "bonded": "Si to 2 Hf and 1 Si; H to 2 Hf; I to 1 Hf"}}, "at_the_top": {"bonds_to_the_slab_Å": {"Si1–Si(s)": [2.42], "Si1–Hf(s)": [2.56, 3.16], "H2–Hf(s)": [1.97], "I4–Hf(s)": [2.97]}, "own_bonds_Å": {"Si1–H3": 1.5, "Si1–I4": 2.65}, "bader_charge_e": -0.68, "bader_charges_e": {"Si1": 0.79, "H2": -0.38, "H3": -0.61, "I4": -0.48}, "work_function_eV": {"clean": 4.4, "with_it": 4.31}, "d_band_centre_of_the_bonded_atoms_when_clean_eV": 1.42, "largest_move_of_a_slab_atom_Å": 0.19, "wavenumbers_cm-1": "761i 34 45 92 198 226 306 474 533 648 1341 2104", "structure_Å": "Si1 0.00 0.00 1.47; H2 0.15 -1.91 0.90; H3 0.73 0.33 2.74; I4 -2.40 -0.16 2.60; Hf(s) 0.45 -1.02 -0.84; Hf(s) -2.58 0.43 -0.31; Si(s) -0.27 1.90 0.01"}}, "run_times": ["a search for a fragment's poses with the learned potential PET-MAD (52 atoms): 124 s on 16 vCPUs (AMD EPYC).", "a search for a step's saddles with the learned potential PET-MAD, 2 runs (52 atoms): 212 to 675 s each on 16 vCPUs (AMD EPYC).", "rev-vdW-DF2 search for a saddle and its ends in our DFT code, with the learned potential PET-MAD choosing the steps, 3 runs (52 atoms): 406 to 2,788 s each on 16 vCPUs (AMD EPYC, Intel Xeon).", "rev-vdW-DF2 relaxation of a slab in our DFT code (48 atoms): 69 s on 16 vCPUs (Intel Xeon).", "rev-vdW-DF2 single point on a slab in our DFT code, with a search for lower electronic states, 3 runs (48 to 52 atoms): 25 to 493 s each on 16 vCPUs (Intel Xeon).", "r²SCAN+rVV10 single point on a slab in our DFT code, with a search for lower electronic states, 2 runs (48 to 52 atoms): 90 to 184 s each on 16 vCPUs (AMD EPYC, Intel Xeon).", "optB88-vdW single point on a slab in our DFT code, with a search for lower electronic states, 2 runs (48 to 52 atoms): 48 to 50 s each on 16 vCPUs (AMD EPYC, Intel Xeon).", "RPBE single point on a slab in our DFT code, with a search for lower electronic states, 2 runs (48 to 52 atoms): 24 to 67 s each on 16 vCPUs (AMD EPYC, Intel Xeon).", "searches for saddles and their ends with a learned potential, and not DFT (52 atoms): 22 s on one shared H100.", "rev-vdW-DF2 force constants of an adsorbate by finite differences in our DFT code (52 atoms): 469 s on 16 vCPUs (Intel Xeon)."]}